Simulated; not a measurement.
{"material": "amorphous Si₅₄N₄₆ at 2.952 g/cm³", "nominal_atomic_percent": {"N": 46.0, "Si": 54.0}, "how_its_cells_were_made": "Learned potentials (NEPs) cooled 6 melts of about 100 atoms (starting temperature 3500 to 4100 K) at 6.2 to 29 K/ps, at the stated density. Of several coolings of each, the amorphous one of lowest energy was annealed by the learned potential PET-MAD. The amorphous ones were 6 from NEP89. VASP, in r²SCAN+rVV10 without spin, then relaxed each glass's atoms at 0 K. Springs hindered gas molecules from forming while it was hot. The density is an input. So fast a quench leaves far more dangling bonds than a real film has, and the composition may really crystallise or unmix.", "cell": "Number 6 of 6. One cell's values scatter about the glass's.", "atoms_in_the_cell": {"N": 46, "Si": 54}, "structure": {"method": "A learned potential's quench, last relaxed in r²SCAN+rVV10 by our DFT code.", "cubic_cell_side_angstrom": 10.672, "positions_angstrom": {"N": [[5.01, 2.55, 4.33], [6.12, 10.31, 8.36], [1.72, 8.62, 3.31], [2.03, 0.6, 4.9], [7.64, 5.83, 10.54], [9.87, 7.69, 2.37], [7.86, 4.17, 8.19], [1.86, 5.26, 10.64], [3.77, 6.9, 1.89], [7.85, 1.58, 6.92], [7.81, 6.88, 5.6], [3.43, 6.42, 8.82], [7.34, 7.19, 8.35], [5.52, 2.69, 7.03], [5.4, 8.13, 6.52], [1.67, 3.64, 5.14], [7.91, 9.45, 6.49], [6.02, 5.3, 6.92], [3.34, 9.96, 7.45], [10.15, 4.71, 9.39], [9.77, 7.3, 9.98], [10.13, 9.7, 0.29], [7.78, 3.99, 5.46], [10.17, 8.21, 5.19], [9.75, 1.68, 1.08], [9.28, 0.6, 8.67], [7.89, 0.6, 4.31], [5.46, 5.81, 4.43], [1.15, 2.64, 9.88], [9.79, 5.43, 4.3], [10.24, 10.37, 3.15], [10.08, 0.29, 5.99], [10.08, 5.21, 1.4], [10.24, 3.06, 7.11], [1.44, 7.66, 0.7], [1.66, 5.65, 2.9], [9.98, 6.09, 7.16], [10.22, 2.35, 4.24], [6.27, 7.81, 1.32], [7.69, 5.56, 2.58], [10.33, 8.85, 7.98], [2.95, 6.35, 5.68], [1.39, 0.01, 9.16], [7.85, 10.2, 1.76], [2.12, 1.87, 7.32], [1.69, 4.57, 7.81]], "Si": [[1.14, 4.31, 9.44], [1.99, 6.98, 9.77], [10.65, 7.16, 8.47], [7.51, 0.79, 8.53], [9.13, 3.75, 4.32], [9.37, 6.04, 2.7], [10.44, 10.13, 9.26], [1.28, 3.27, 6.78], [4.68, 4.21, 6.82], [8.09, 7.43, 9.87], [2.99, 5.61, 7.36], [10.65, 8.71, 3.58], [4.97, 9.53, 7.36], [2.4, 1.35, 2.08], [3.71, 10.09, 0.35], [4.31, 2.76, 9.8], [4.66, 8.37, 1.66], [7.64, 3.74, 2.6], [2.57, 9.38, 9.07], [9.61, 0.75, 4.36], [4.45, 5.39, 1.23], [6.64, 6.12, 1.34], [7.14, 7.92, 6.79], [10.46, 8.03, 0.7], [9.53, 6.61, 5.56], [8.36, 2.72, 0.69], [4.49, 4.25, 4.55], [6.85, 5.5, 5.41], [5.78, 2.32, 2.78], [7.19, 0.27, 5.83], [7.16, 3.25, 6.9], [6.8, 0.16, 3.0], [9.7, 9.34, 6.44], [6.52, 1.98, 10.15], [4.02, 2.99, 1.42], [2.59, 10.19, 3.59], [4.79, 9.31, 3.76], [6.69, 5.52, 8.54], [2.41, 5.07, 4.39], [2.93, 0.67, 6.38], [9.61, 1.45, 7.18], [9.08, 4.77, 0.04], [0.73, 2.36, 0.9], [9.51, 4.51, 7.85], [4.54, 5.22, 9.57], [2.18, 1.56, 9.06], [1.37, 2.19, 4.13], [7.2, 9.08, 0.57], [2.13, 7.25, 2.24], [4.53, 7.2, 5.13], [1.07, 4.74, 1.46], [9.52, 0.02, 1.56], [5.06, 1.54, 5.78], [5.75, 10.46, 10.15]]}}, "density": {"method": "It's an input.", "g_per_cm3": 2.95}, "pressure": {"method": "The static pressure at that density, in r²SCAN+rVV10 by our DFT code.", "known_error": "It was within 1.5 GPa of VASP's in 19 films. It depends on the quench, and isn't a prediction of a deposited film's stress.", "gpa": -0.4}, "thermal_conductivity": {"method": "Calculated by the harmonic theory of Allen and Feldman, in r²SCAN+rVV10 without spin, by our plane-wave PAW DFT code. That relaxed the cell's atoms again at its volume, to 0.003 eV/Å, and found its force constants by perturbation theory, at 500 eV and the k-point (¼, ¼, ¼). They were interpolated to 4×4×4 wavevectors, with the long-ranged forces of the Born charges. A mode's diffusivity sums its couplings to the others by the heat flux, and we gave that sum's delta function a Gaussian's standard deviation of 1.6 meV, which is four spacings of the lower half of the modes. The modes have Bose–Einstein statistics, and the structure is frozen at every temperature. Anharmonicity, the long free paths of sound waves, any electrons' heat and a film's interfaces are left out.", "known_error": "It failed its check, and can read far too low. For 17 films of silicon nitride, silicon and carbon at room temperature, it gave a median 0.7 of the measured value, and 0.4 to 1.0 for eight in ten. It told them apart no better than one constant does. Hydrogenated silicon came out at a third of the measured value, and a bulk diamond-like carbon at under a tenth. Three carbon films read 0.8 to 1.5 at room temperature, and 0.4 to 0.9 at 100 K.", "cautions": ["Some of these results are doubtful; see the notes after them."], "at_300_k_w_per_m_k": 1.17, "along_x_y_and_z_at_300_k_w_per_m_k": [1.04, 1.27, 1.2], "by_temperature_w_per_m_k": {"100 K": 0.468, "150 K": 0.736, "200 K": 0.932, "250 K": 1.07, "300 K": 1.17, "400 K": 1.3, "500 K": 1.38, "600 K": 1.42}, "notes_on_the_results": {"cautions": ["In this cell, halving or doubling the Gaussian changes the value at 100 K by 19%."]}}, "dielectric_response": {"method": "Perturbation theory in r²SCAN+rVV10 by our DFT code, on a shifted 2×2×2 mesh, with the ions' part from the harmonic modes at Γ. One soft mode can dominate that part in a cell.", "known_error": "These weren't checked against measurements, and defect levels in a quenched cell's gap can inflate them. In 16 cells the electronic constant was a median 7% above that of a method in VASP, and the static one 11%.", "electronic_dielectric_constant": 7.24, "static_dielectric_constant": 12.9, "mean_born_charges_e": {"N": -2.92, "Si": 2.48}}, "run_times": ["r²SCAN+rVV10 relaxation, perturbation theory with a field and Allen–Feldman sums in our DFT code (100 atoms): 676 s on 16 vCPUs (AMD EPYC)."]}